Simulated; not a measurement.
{"material": "amorphous SiO₂/largely crystalline HfO₂ with an oxide layer of 75% Ac and 25% Ce", "family": "dipole layers between amorphous silica and largely crystalline hafnia", "design": {"dopant": "Ac", "codopant": "Ce", "share": 25}, "added_cations_1e14_per_cm2": {"Ac": 5.44, "Ce": 1.81}, "method": "Learned potentials made this structure. NEP89 quenched the two films, and PET-MAD relaxed them, and then, with every mass set to 25 u, melted the middle of the stack at 5000 K, held it at 3200 K for 4.5 ps, cooled it to 1400 K in 9 ps and then to 100 K, and relaxed it. r²SCAN at 500 eV (PAW, Γ point, dipole correction) then relaxed it for up to 12 steps, towards 0.12 eV/Å. Atoms tagged 0 stayed where the potentials put them, and those tagged 2 moved as one body. The undoped stacks' and crystalline oxides' values were calculated beforehand in the DFT code, with the same PAW files. A threshold shift is the vacuum step of a blank, which is the same stack with a layer of HfO₂, less this stack's.", "check_against_measurements": "This method missed its check: for six elements, differences between mean shifts were 0.32 V off, where 0.25 was allowed and predicting no change gives 0.44. That supports a large change's direction, and not its size. The other quantities are unchecked. No measured shift was compared for Ac. No measured shift was compared for Ce.", "limits": "There is no silicon channel, gate metal or fixed charge, and the layer was put at the interface by hand. The potentials have no explicit long-range electrostatics. PET-MAD's energies favour large dipoles more than r²SCAN's do, so it probably exaggerates differences between layers. The slab's free faces can set its gap. The melt's height is fixed by an assumed volume for each oxide, which the added thickness mostly repeats.", "note": "This is one small glass. Its step scatters from glass to glass by 0.6 to 1.2 V, depending on the layer, so only the mean of many is a prediction. A state's shares are as the DFT code divides it among the atoms, and another division would give other shares.", "zero_of_the_shifts": "The blank only adds HfO₂ to HfO₂, which should shift nothing, yet its vacuum step lies 0.26 ± 0.05 V from that of the stack with no layer, for an unknown cause. So the zero of these shifts is unsure by about that much, and those from the blank were mostly more negative than the measured ones.", "threshold_shift_of_all_cells_V": {"mean": -0.518, "standard_error": 0.067, "cells": 126, "mean_from_the_stack_with_no_layer": -0.249}, "r2SCAN": {"vacuum_step_hafnia_less_silica_eV": -1.641, "slab_gap_eV": 1.788, "highest_filled_state_shares": {"Si": 0.02, "O": 0.92, "Hf": 0.01, "Ac": 0.04, "Ce": 0.01}, "lowest_empty_state_shares": {"Si": 0.0, "O": 0.06, "Hf": 0.0, "Ac": 0.0, "Ce": 0.94}, "threshold_shift_V": 0.249, "largest_force_left_eV_per_angstrom": 0.098, "dopants": {"Ac": {"effective_coordination_number": 5.49, "oxygen_bond_angstrom": 2.514, "share_of_its_oxygens_on_Si": 0.42, "share_of_its_oxygens_on_Hf": 0.46}, "Ce": {"effective_coordination_number": 5.09, "oxygen_bond_angstrom": 2.23, "share_of_its_oxygens_on_Si": 0.11, "share_of_its_oxygens_on_Hf": 0.67}}, "Si_O_Si_bridges": 44, "oxygens_on_one_Si": 8, "O_O_bonds": 0}, "structure_from_the_learned_potentials": {"cell_angstrom": [10.5, 10.5, 29.0], "elements": "Si O O O O O O O O O Si Si O Si O O O O O Si O O Si Si Si O O Si O O O O O Si Si Si Si O O O Si O Si O O Si O Si O O O O O O O Si Si O O Si O Si Si O O Si O O O O O Si Hf Hf O Hf Hf O O O Hf O Hf O O O O O O O O O O O Hf Hf O O O O O O O O O O O Hf O O O Hf O Hf Hf O Hf O O Hf O Hf Hf O O Hf O O Hf O O Hf Hf O Hf O O O Hf O Hf O O Hf Ac O O Ce O Ac O O O O O Ac Ac O O O O O Ac Ac Ce", "tags": "010010000000111110100001100110100011110101010110101010110010011000011110111212122212222222211122112221121221121212111212122211122111212111121221111111111111111111111", "positions_angstrom": [[1.001, 0.464, 6.029], [0.96, 9.203, 9.782], [0.733, 9.462, 5.402], [10.414, 1.648, 5.687], [8.878, 1.741, 12.248], [9.079, 9.995, 8.366], [3.467, 5.588, 7.241], [7.79, 6.24, 5.041], [2.524, 7.428, 5.416], [0.857, 7.606, 7.354], [3.625, 1.691, 6.492], [9.263, 5.832, 5.623], [10.426, 0.972, 10.166], [10.122, 0.781, 11.748], [6.25, 1.53, 12.038], [7.288, 3.802, 11.984], [4.093, 0.489, 16.048], [1.061, 4.887, 7.59], [7.299, 8.78, 12.938], [0.24, 6.236, 7.983], [2.949, 3.075, 6.979], [9.174, 3.035, 7.72], [0.988, 7.881, 5.751], [7.832, 5.07, 11.156], [3.268, 4.349, 10.981], [4.939, 6.402, 5.092], [7.831, 2.153, 5.662], [1.696, 5.976, 13.026], [0.253, 6.297, 9.588], [4.55, 7.909, 7.173], [4.772, 1.656, 9.939], [6.599, 3.22, 7.72], [0.977, 0.293, 7.634], [2.572, 4.368, 7.853], [7.576, 2.301, 11.489], [0.129, 10.293, 8.955], [10.143, 6.59, 11.035], [7.452, 9.461, 10.341], [10.41, 6.859, 5.031], [4.834, 7.899, 11.938], [3.802, 6.824, 6.208], [7.821, 2.28, 9.904], [9.294, 2.764, 6.097], [7.854, 4.788, 9.546], [5.089, 1.95, 5.825], [5.387, 6.78, 10.975], [2.805, 4.091, 9.455], [7.906, 3.385, 8.697], [3.947, 3.118, 11.82], [3.947, 0.714, 7.726], [3.966, 0.545, 12.412], [9.305, 6.053, 7.248], [6.271, 2.225, 15.427], [6.349, 5.993, 7.202], [4.326, 5.548, 10.984], [4.662, 1.681, 11.53], [7.565, 9.588, 8.696], [6.233, 4.165, 5.266], [8.957, 7.632, 10.966], [6.339, 5.727, 5.596], [6.504, 0.295, 8.471], [4.922, 0.357, 8.938], [8.222, 8.903, 11.656], [2.498, 0.951, 5.581], [7.126, 8.416, 7.677], [6.422, 2.822, 6.133], [9.533, 4.225, 5.371], [9.374, 5.274, 11.616], [5.692, 7.135, 9.462], [6.77, 6.195, 11.637], [4.323, 9.616, 9.734], [5.906, 7.376, 7.908], [0.458, 0.269, 18.289], [8.664, 3.031, 19.792], [8.559, 10.186, 15.07], [8.779, 6.99, 23.54], [5.001, 7.925, 19.886], [1.775, 8.244, 21.956], [0.402, 0.687, 16.296], [1.778, 0.27, 22.151], [3.528, 9.656, 22.44], [5.278, 8.244, 21.958], [1.768, 3.426, 19.687], [0.031, 5.84, 23.964], [3.528, 3.033, 23.911], [8.778, 5.518, 22.154], [0.028, 8.28, 23.913], [5.276, 2.994, 21.955], [7.024, 3.032, 23.91], [7.027, 8.283, 23.916], [3.529, 0.593, 23.964], [8.366, 3.994, 18.005], [3.613, 4.013, 20.287], [3.527, 9.286, 20.403], [3.528, 4.405, 22.44], [0.028, 9.655, 22.442], [5.49, 5.817, 16.483], [3.426, 3.477, 15.719], [0.028, 3.032, 23.909], [7.027, 0.593, 23.969], [1.778, 2.995, 21.955], [7.788, 7.187, 18.638], [9.455, 1.599, 18.653], [3.529, 5.842, 23.967], [5.331, 3.866, 17.971], [8.777, 8.244, 21.958], [5.28, 0.269, 22.15], [9.033, 8.239, 19.764], [1.927, 9.272, 18.03], [5.277, 5.519, 22.151], [2.227, 9.275, 14.922], [7.027, 9.655, 22.444], [4.994, 8.987, 18.19], [1.779, 6.99, 23.538], [5.401, 3.06, 19.84], [5.448, 6.16, 19.08], [6.158, 0.11, 18.842], [8.777, 0.268, 22.155], [0.809, 0.98, 12.824], [5.278, 1.74, 23.538], [8.147, 6.239, 16.301], [8.778, 1.741, 23.54], [5.277, 6.99, 23.54], [7.026, 5.844, 23.964], [3.186, 6.901, 19.381], [3.466, 9.048, 16.496], [9.297, 9.344, 18.098], [0.028, 0.593, 23.965], [1.779, 1.742, 23.538], [0.12, 7.096, 19.416], [0.152, 9.628, 20.262], [1.778, 8.243, 19.805], [7.026, 4.406, 22.44], [1.71, 1.65, 18.986], [0.029, 4.406, 22.439], [10.358, 3.484, 15.784], [7.028, 0.108, 17.159], [2.041, 4.601, 18.074], [6.978, 5.485, 17.832], [1.781, 5.52, 22.148], [3.831, 5.63, 17.833], [3.524, 8.284, 23.91], [8.777, 2.994, 21.956], [4.709, 2.309, 16.601], [0.144, 5.712, 16.63], [6.893, 9.254, 20.231], [7.023, 4.27, 20.28], [8.045, 8.477, 16.5], [10.086, 7.982, 15.693], [5.099, 6.516, 14.279], [2.02, 4.706, 11.984], [0.793, 7.025, 12.101], [4.709, 1.505, 18.652], [10.438, 4.023, 20.259], [0.978, 5.294, 14.27], [2.786, 9.132, 11.351], [6.003, 0.003, 14.191], [9.568, 9.778, 12.116], [3.091, 6.981, 16.576], [5.186, 8.565, 15.314], [2.97, 6.814, 13.408], [7.004, 1.713, 19.858], [8.611, 2.005, 16.34], [1.582, 2.844, 14.438], [0.208, 9.659, 14.622]]}, "structure_after_r2SCAN": {"cell_angstrom": [10.5, 10.5, 29.0], "elements": "Si O O O O O O O O O Si Si O Si O O O O O Si O O Si Si Si O O Si O O O O O Si Si Si Si O O O Si O Si O O Si O Si O O O O O O O Si Si O O Si O Si Si O O Si O O O O O Si Hf Hf O Hf Hf O O O Hf O Hf O O O O O O O O O O O Hf Hf O O O O O O O O O O O Hf O O O Hf O Hf Hf O Hf O O Hf O Hf Hf O O Hf O O Hf O O Hf Hf O Hf O O O Hf O Hf O O Hf Ac O O Ce O Ac O O O O O Ac Ac O O O O O Ac Ac Ce", "tags": "010010000000111110100001100110100011110101010110101010110010011000011110111212122212222222211122112221121221121212111212122211122111212111121221111111111111111111111", "positions_angstrom": [[1.001, 0.464, 6.029], [0.919, 9.211, 9.802], [0.733, 9.462, 5.402], [10.414, 1.648, 5.687], [8.968, 1.76, 12.214], [9.079, 9.995, 8.366], [3.467, 5.588, 7.241], [7.79, 6.24, 5.041], [2.524, 7.428, 5.416], [0.857, 7.606, 7.354], [3.625, 1.691, 6.492], [9.263, 5.832, 5.623], [10.388, 1.009, 10.078], [10.12, 0.719, 11.642], [6.297, 1.53, 11.982], [7.361, 3.812, 11.993], [3.981, 0.239, 15.729], [1.061, 4.887, 7.59], [7.404, 8.49, 12.935], [0.24, 6.236, 7.983], [2.949, 3.075, 6.979], [9.174, 3.035, 7.72], [0.988, 7.881, 5.751], [7.889, 5.07, 11.125], [3.304, 4.397, 10.95], [4.939, 6.402, 5.092], [7.831, 2.153, 5.662], [1.79, 5.96, 13.005], [0.336, 6.269, 9.586], [4.55, 7.909, 7.173], [4.791, 1.704, 9.891], [6.599, 3.22, 7.72], [0.977, 0.293, 7.634], [2.572, 4.368, 7.853], [7.634, 2.308, 11.489], [0.122, 10.29, 8.939], [10.215, 6.572, 11.026], [7.406, 9.385, 10.333], [10.41, 6.859, 5.031], [4.942, 7.987, 11.917], [3.802, 6.824, 6.208], [7.831, 2.286, 9.9], [9.294, 2.764, 6.097], [7.902, 4.792, 9.521], [5.089, 1.95, 5.825], [5.404, 6.843, 10.941], [2.842, 4.087, 9.437], [7.906, 3.385, 8.697], [4.059, 3.208, 11.784], [3.947, 0.714, 7.726], [3.958, 0.633, 12.346], [9.305, 6.053, 7.248], [6.093, 2.056, 15.044], [6.349, 5.993, 7.202], [4.309, 5.64, 10.945], [4.712, 1.742, 11.479], [7.565, 9.588, 8.696], [6.233, 4.165, 5.266], [9.013, 7.589, 10.847], [6.339, 5.727, 5.596], [6.504, 0.295, 8.471], [4.921, 0.363, 8.942], [8.215, 8.778, 11.604], [2.498, 0.951, 5.581], [7.126, 8.416, 7.677], [6.422, 2.822, 6.133], [9.533, 4.225, 5.371], [9.424, 5.271, 11.614], [5.693, 7.15, 9.438], [6.787, 6.175, 11.544], [4.328, 9.64, 9.752], [5.906, 7.376, 7.908], [0.334, 0.095, 17.952], [8.55, 2.911, 19.384], [8.57, 10.068, 14.791], [8.658, 6.738, 23.168], [4.845, 7.696, 19.532], [1.654, 7.993, 21.583], [0.344, 0.53, 15.981], [1.658, 0.018, 21.778], [3.407, 9.405, 22.067], [5.157, 7.993, 21.585], [1.638, 3.174, 19.368], [-0.09, 5.589, 23.591], [3.407, 2.782, 23.538], [8.657, 5.266, 21.782], [-0.093, 8.028, 23.54], [5.155, 2.742, 21.582], [6.903, 2.781, 23.538], [6.906, 8.031, 23.543], [3.408, 0.342, 23.592], [8.277, 3.95, 17.608], [3.507, 3.776, 19.885], [3.396, 9.079, 20.04], [3.407, 4.153, 22.067], [-0.093, 9.403, 22.07], [5.087, 5.432, 16.126], [3.243, 3.234, 15.666], [-0.092, 2.78, 23.536], [6.906, 0.341, 23.596], [1.658, 2.743, 21.582], [7.832, 6.931, 18.062], [9.401, 1.523, 18.256], [3.408, 5.591, 23.594], [5.401, 3.558, 17.643], [8.656, 7.993, 21.585], [5.159, 0.017, 21.778], [8.902, 8.044, 19.34], [1.805, 9.117, 17.686], [5.156, 5.267, 21.778], [2.171, 9.037, 14.535], [6.907, 9.404, 22.072], [4.864, 8.788, 17.867], [1.659, 6.738, 23.165], [5.306, 2.789, 19.482], [5.349, 5.994, 18.625], [6.084, -0.127, 18.466], [8.656, 0.017, 21.782], [0.886, 0.756, 12.64], [5.158, 1.488, 23.165], [7.54, 6.17, 15.619], [8.657, 1.489, 23.167], [5.156, 6.738, 23.168], [6.905, 5.592, 23.592], [3.076, 6.626, 19.212], [3.399, 8.783, 16.173], [9.07, 9.289, 17.804], [-0.092, 0.341, 23.592], [1.658, 1.49, 23.165], [0.007, 6.909, 18.975], [0.031, 9.386, 19.909], [1.667, 8.032, 19.409], [6.906, 4.154, 22.067], [1.623, 1.399, 18.698], [-0.092, 4.154, 22.066], [10.162, 3.366, 15.387], [6.811, -0.078, 16.713], [1.795, 4.38, 17.786], [6.747, 5.304, 17.321], [1.66, 5.268, 21.775], [3.589, 5.374, 17.528], [3.403, 8.032, 23.537], [8.656, 2.742, 21.583], [4.61, 2.051, 16.32], [-0.076, 5.508, 16.475], [6.797, 8.968, 19.844], [6.89, 4.035, 19.961], [7.892, 8.349, 16.077], [9.886, 7.813, 15.513], [5.437, 6.243, 13.994], [2.011, 4.69, 11.91], [0.843, 7.037, 12.112], [4.599, 1.224, 18.354], [10.316, 3.825, 19.926], [1.029, 5.295, 14.223], [2.759, 9.121, 11.401], [5.808, -0.219, 13.931], [9.482, 9.76, 12.01], [2.791, 6.82, 16.507], [5.15, 8.295, 15.156], [3.152, 6.668, 13.295], [6.955, 1.488, 19.433], [8.478, 1.853, 15.942], [1.511, 2.8, 14.164], [0.161, 9.497, 14.388]]}, "run_times": ["melt and quench of 2 cells with the learned potential PET-MAD, 64 runs (165 atoms): 2,107 to 7,137 s each on 4 vCPUs (AMD EPYC, Intel Xeon).", "r²SCAN relaxation, 128 runs (165 atoms): 450 to 18,720 s each on 16 vCPUs (AMD EPYC, Intel Xeon).", "HSE06 single point, 4 runs (165 atoms): 809 to 3,202 s each on 16 vCPUs (AMD EPYC, Intel Xeon)."]}